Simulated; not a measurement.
{"formula": "LiC3O3N3H3Cl", "space_group": "R3m", "property": "spin–orbit splittings at the band edges", "method": {"name": "r²SCAN with spin–orbit coupling", "program": "dft", "known_error": "In our tests on 11 semiconductors with no atom heavier than tellurium, r²SCAN's split-off energies were typically 5% under the measured ones (in Carrier and Wei, arXiv:cond-mat/0403409), while its gaps are usually too narrow, and its spin splittings have had only one test against measurement (Sakano et al., arXiv:1205.3005)."}, "notes": ["The bands, and so the gap, were made self-consistent with spin–orbit coupling, with no atom moved.", "Coordinates of k are in the reciprocal axes of the conventional cell.", "The remaining notes are on the crystal's structure and ground state.", "The gap in r²SCAN+rVV10 is typically 20 to 30% too narrow, by our tests."], "structure": {"cell": {"a": 7.701, "c": 9.199}, "sites": [["Li", "3a", 0, 0, 0], ["C", "9b", 0.105, 0.895, 0.6066], ["O", "9b", 0.1966, 0.8034, 0.606], ["N", "9b", 0.2333, 0.7667, 0.2733], ["H", "9b", 0.1559, 0.8441, 0.2709], ["Cl", "3a", 0, 0, 0.2577]], "relaxed_in": "r²SCAN+rVV10", "starting_structure": "a measured one from the Crystallography Open Database"}, "values": {"r²SCAN_gap_without_the_coupling_eV": 5.32, "r²SCAN_gap_with_the_coupling_eV": 5.32, "valence_top_at": "zone-boundary point k = (0, 1, 0.5)", "conduction_bottom_at": "zone-boundary point k = (0.5, 0, 0.5)", "valence_spin_splitting_meV": 0, "valence_spin_splitting_coefficient_α_eV_Å": "under 0.05", "conduction_spin_splitting_meV": 0, "conduction_spin_splitting_coefficient_α_eV_Å": "under 0.05"}, "ground_state": {"method": "r²SCAN+rVV10", "program": "dft", "energy_above_hull_meV_per_atom": 0, "magnetic_order": "none"}, "notes_on_the_results": {"notes": ["Without the coupling, neither edge is a threefold level that lies clear of the other bands, so no split-off energy is given.", "Spins at the valence edge: the band's two branches lie within 1 meV of each other. Near the zone-boundary point k = (0, 1, 0.5) they have no splitting that is linear in k, or one with a coefficient under 0.05 eV Å.", "Spins at the conduction edge: the band's two branches lie within 1 meV of each other. Near the zone-boundary point k = (0.5, 0, 0.5) they have no splitting that is linear in k, or one with a coefficient under 0.05 eV Å."]}, "run_times": {"this_property": ["r²SCAN single point, 2 runs (14 atoms): 5 s (54 k-points) and 11 s (256 k-points) on 4 vCPUs (AMD EPYC).", "r²SCAN single point with band energies, 3 runs (14 atoms, 54 k-points): from 10 s (bands at 38 k-points) to 13 s (bands at 51 k-points) on 4 vCPUs (AMD EPYC), summing to 36 s.", "r²SCAN+SOC single point with band energies (14 atoms, 54 k-points, with a search for the band edges over many further k-points): 14 s on 16 vCPUs (Intel Xeon).", "Together these used 7.2 vCPU-minutes."]}}